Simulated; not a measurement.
{"formula": "LaAg2Sn2", "space_group": "P2_1/m", "property": "electric field gradients and quadrupole couplings", "method": {"name": "r²SCAN", "program": "dft", "known_error": "In our tests on 74 crystals, 83 quadrupole couplings of various elements lay typically 10% from the measured ones, and within 25% four times in five, though small ones can be far off."}, "notes": ["The gradients are for atoms at rest. Vzz is the tensor's principal value of largest size. A coupling is the size of eQVzz/h, for the isotope's tabulated quadrupole moment Q (Stone, IAEA, INDC(NDS)-0833, 2021). A site's number counts its element's sites in the structure's order.", "Spin–orbit coupling is left out, which can move the gradients at and beside Sn. In our tests it moved some heavy elements' by next to nothing, and Bi's in Bi₂Se₃ by over half."], "caution": "The crystal's structure or ground state is in some doubt; see the notes after the results.", "structure": {"cell": {"a": 4.617, "b": 4.587, "c": 11.653, "beta": 91.05}, "sites": [["La", "2e", 0.2389, 0.25, 0.2592], ["Ag", "2e", 0.2799, 0.25, 0.8609], ["Ag", "2e", 0.743, 0.25, 0.5006], ["Sn", "2e", 0.2495, 0.25, 0.6333], ["Sn", "2e", 0.7722, 0.25, -0.0004]], "relaxed_in": "r²SCAN", "starting_structure": "a calculated one from the Open Quantum Materials Database"}, "values": {"sites": {"La": {"Vzz_1e21_V_per_m2": 4.94, "asymmetry": 0.02, "Vzz_axis": "at 65° to its shortest bond (to Sn)", "isotope": "139La", "quadrupole_coupling_size_MHz": 24.6, "highest_NQR_line_MHz": 5.27}, "Ag1": {"Vzz_1e21_V_per_m2": -2.93, "asymmetry": 0.3}, "Ag2": {"Vzz_1e21_V_per_m2": -2.59, "asymmetry": 0.05}, "Sn1": {"Vzz_1e21_V_per_m2": 2.4, "asymmetry": 0.15}, "Sn2": {"Vzz_1e21_V_per_m2": -16.8, "asymmetry": 0.04}}}, "ground_state": {"method": "r²SCAN", "program": "dft", "energy_above_hull_meV_per_atom": 25, "magnetic_order": "none"}, "notes_on_the_results": {"notes": ["At Ag1, Ag2, Sn1 and Sn2, a coarser mesh of k-points may change the gradient by up to a quarter, or by 0.04 × 10²¹ V/m² where it is small.", "The remaining notes are on the crystal's structure and ground state.", "Another structure of this formula, one built by analogy with a form of LaAg₂Ge₂, in space group I4/mmm, lies 25 meV per atom below the crystal."]}, "run_times": {"this_property": ["r²SCAN single point with electric field gradients, 2 runs (10 atoms): 63 s (756 k-points) and 79 s (1,560 k-points) on 16 vCPUs (Intel Xeon)."]}}